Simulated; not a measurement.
{"formula": "Sr6Pd2Au", "space_group": "P-31m", "property": "relaxed structure and formation energy", "method": {"name": "r²SCAN", "program": "dft", "known_error": "On alloys and other crystals with few anions or none in our tests, it missed measured formation enthalpies by 0.05 eV per atom and volumes by 1.5% on average. Its competing phases and elements may have used any of our builds. Put on one zero, their energies agreed within 0.13 meV per atom in nine of ten, but about one magnetic run in fifty ended in another state."}, "notes": ["A learned potential took the relaxation's first steps, and DFT finished it. No distortion of lower symmetry was looked for, except any that an order of spins or orbitals brings, so the crystal may be unstable against one.", "The values with spin–orbit coupling rest on a further run, with no atom moved. All the others leave it out.", "The hull is built from a list of measured and predicted phases of these elements, in the same method. Most of those were relaxed by a learned potential and then loosely by DFT, which in a few left the potential's cell as it was.", "In our tests the cohesive energies of 22 transition metals missed by 0.4 eV per atom on average, and a compound carries its elements' errors in proportion.", "The states at the Fermi level are averaged over about 0.1 eV.", "The formation energy is relative to fcc Sr (ferromagnetic in r²SCAN, unlike the real metal; the moments lower that metal by about 8 meV per Sr atom), fcc Pd (ferromagnetic in r²SCAN, unlike the real metal; the moments lower that metal by about 10 meV per Pd atom) and fcc Au.", "Our list of phases has no other structure of this formula, so none was compared."], "structure": {"cell": {"a": 7.541, "c": 7.219}, "sites": [["Sr", "6k", 0.3369, 0, 0.2401], ["Pd", "2c", "1/3", "2/3", 0], ["Au", "1b", 0, 0, 0.5]], "relaxed_in": "r²SCAN", "before_relaxation": {"source": "a calculated one from the Alexandria database", "space_group": "P-31m", "cell": {"a": 7.577, "c": 7.23}, "sites": [["Sr", "6k", 0.3373, 0, 0.2404], ["Pd", "2c", "1/3", "2/3", 0], ["Au", "1b", 0, 0, 0.5]]}}, "values": {"formation_energy_eV_per_atom": -0.481, "energy_above_hull_meV_per_atom": 24, "cohesive_energy_eV_per_atom": 2.97, "band_gap_eV": 0.0, "states_at_fermi_level_per_eV_per_atom": 0.58, "unenhanced_sommerfeld_coefficient_mJ_per_K2_per_mol_of_atoms": 1.36, "density_g_per_cm3": 4.37, "volume_Å3_per_atom": 39.5, "magnetic_order": "none", "formation_energy_with_spin_orbit_eV_per_atom": -0.478, "band_gap_with_spin_orbit_eV": 0.0, "states_at_fermi_level_with_spin_orbit_per_eV_per_atom": 0.57, "dimensions_of_bonding": 3, "is_polar": false, "nearest_neighbours_Å": {"Sr–Pd": 3.04, "Sr–Au": 3.16}, "neighbours": {"Sr": "2 Pd at 3.04 Å and 1 Au at 3.16 Å", "Pd": "6 Sr at 3.04 Å [octahedron]", "Au": "6 Sr at 3.16 Å [octahedron]"}, "lowest_mixture_of_other_formulas": [{"formula": "Sr7Pd3", "space_group": "Pnma", "share_of_atoms": 0.667, "formation_energy_eV_per_atom": -0.425, "structure_is_by_analogy": true}, {"formula": "Sr3Au2", "space_group": "R-3", "share_of_atoms": 0.278, "formation_energy_eV_per_atom": -0.693, "structure_is_from": "the Materials Project"}, {"formula": "Sr3Pd2", "space_group": "R-3", "share_of_atoms": 0.056, "formation_energy_eV_per_atom": -0.538, "structure_is_by_analogy": true}], "energy_above_that_mixture_meV_per_atom": 24}, "notes_on_the_results": {"notes": ["No lower state came from starting with parallel spins."]}, "run_times": {"relaxation_and_ground_state": ["The learned potential PET-MAD, first guess at the structure, which DFT may not use (9 atoms): 15 s on 4 vCPUs (AMD EPYC).", "r²SCAN single point, 4 runs (9 atoms): from 10 s (5×5×5 k-mesh, light settings) to 22 s (5×5×5 k-mesh, spin-polarised, light settings) on 4 vCPUs (AMD EPYC), summing to 71 s.", "r²SCAN relaxation, 2 runs (9 atoms): 9 s (7×7×7 k-mesh, 2 steps) and 12 s (5×5×5 k-mesh, 5 steps) on 16 vCPUs (AMD EPYC).", "r²SCAN single point with band energies (9 atoms, 150 k-points, bands at 106 k-points): 14 s on 16 vCPUs (AMD EPYC).", "r²SCAN single point with density of states (9 atoms, 4×4×4 k-mesh, 8×8×8 k-mesh for the density of states): 24 s on 4 vCPUs (AMD EPYC).", "r²SCAN+SOC single point with density of states (9 atoms, 4×4×4 k-mesh, 8×8×8 k-mesh for the density of states): 23 s on 16 vCPUs (AMD EPYC).", "Together these used 23 vCPU-minutes."]}}